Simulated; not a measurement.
{"formula": "YCoRuSi2", "space_group": "I-4m2", "property": "optical response and colour of a metal", "method": {"name": "r²SCAN", "program": "dft", "known_error": "In our tests on 21 metals, its reflectance near 633 nm missed the measured one by 4 percentage points in the median, but by 19 to 28 in copper, TiN and AuAl₂, and in an earlier test by 38 in VN."}, "notes": ["The spectrum is that of independent particles, without local fields or spin–orbit coupling. The free electrons' damping isn't calculated, but taken as 0.1 eV. The transitions between bands are smeared by 0.1 eV, and their lifetimes, which would smooth peaks and dips, are left out.", "A reflectance is a flat surface's at normal incidence, and the colour is that of its mirror reflection in daylight. They and ε are means over polarisations. The film is free-standing and has that mean ε, and the sunlight is AM1.5G. The sphere is far smaller than the wavelength, and a value for a range is a mean over photon energy.", "The lowest plasmon is taken as the first energy at which ε₁ rises through zero with an ε₂ under 2, or under 5 if that zero is sharp. The strongest peak of energy loss can lie far higher. Over 8 eV ε₁ often grazes zero, so the plasmon can be many eV wide, and another zero could have counted. Its energy hasn't been tested against measurement.", "The remaining notes are on the crystal's structure and ground state.", "r²SCAN puts the magnetic metals Cr, Fe and Co too low in energy beside many of their compounds, so one that has been made can seem unstable, most of all where that element is among its competing phases."], "values": {"unscreened_plasma_energy_of_free_electrons_eV": 4.68, "least_unscreened_plasma_energy_over_polarisations_eV": 3.99, "polarisation_of_plasmon_and_onset": "along c", "lowest_plasmon_eV": 17.81, "interband_onset_eV": null, "reflectance_percent": {"450 nm": 41, "550 nm": 44, "633 nm": 50, "650 nm": 51}, "permittivity_at_633_nm": {"ε1": -0.09, "ε2": 18}, "interband_ε2": {"0.5 eV": 22, "0.75 eV": 31, "1 eV": 17, "1.25 eV": 17, "1.5 eV": 18, "2 eV": 17, "3 eV": 10, "5 eV": 7.7}, "plasmonic_quality_−ε1/ε2_at_633_nm": 0.0, "colour_CIELAB": {"L*": 73, "a*": 3, "b*": 4, "C*": 6}, "sunlight_absorbed_by_an_opaque_piece_percent": 47, "daylight_through_a_10_nm_film_percent": 32, "width_of_hyperbolic_range_eV": 0.0, "absorption_of_a_small_sphere_in_water_um2_per_um3": {"400 to 700 nm": 18, "700 to 1350 nm": 6.9}, "mean_interband_ε2_from_800_to_2500_nm": 21}, "structure": {"cell": {"a": 4.002, "c": 9.7}, "sites": [["Y", "2a", 0, 0, 0], ["Co", "2c", 0, 0.5, 0.25], ["Ru", "2d", 0, 0.5, 0.75], ["Si", "4e", 0, 0, 0.3702]], "relaxed_in": "r²SCAN", "starting_structure": "a calculated one, made by putting other elements into a structure from the Materials Project or the Crystallography Open Database and relaxing it with the learned potential PET-OMat"}, "ground_state": {"method": "r²SCAN", "program": "dft", "energy_above_hull_meV_per_atom": 5, "magnetic_order": "none"}, "notes_on_the_results": {"notes": ["The free electrons' plasma energy is 4.68 eV (4.0 across c and 5.8 along c). The plasmon is given for light polarised along c, where the crystal conducts best. That polarisation's ε₁ first rises through zero at 2.03 eV, but with an ε₂ of 7.1 that is too damped to count as a plasmon. The lowest zero that is sharp, or has little loss, is the plasmon at 17.81 eV.", "Up to 8 eV, the mean ε₂ of the transitions between bands has local peaks of 30 at 0.7 eV and 10 at 4.0 eV. For light polarised along c, the ε₂ of the transitions between bands is already over 1 at 0.3 eV, the lowest energy that is looked at, so no onset is given. A clear window, in which it stays under 1 just above the plasmon, is looked for only where the plasmon lies under 5 eV.", "At 633 nm, by axis, ε is 0.34 + 23i across c and −0.94 + 7.4i along c. Depending on the polarisation, it reflects 56% across c and 40% along c, a contrast of 15 points by the unrounded values.", "The absorption of a small sphere of it in water has no strong, clear peak between 0.5 and 5 eV, but rises to 49 μm² per μm³ by 5 eV. The sphere's plasmon needs ε₁ near −3.5 and a small ε₂.", "From 0.90 eV to 1.96 eV, ε₁ is negative for one polarisation and positive for another, and that is the widest of several such stretches. But to count as hyperbolic it has to be larger in size than ε₂ in both, and no such range is 0.05 eV wide. Within that stretch it comes nearest at 1.20 eV, where ε is 8.5 + 22i across c and −19 + 11i along c."]}, "run_times": {"this_property": ["r²SCAN single point with independent-particle optics (5 atoms, 864 k-points, 67 bands, k·p interpolation between the k-points): 63 s on 4 vCPUs (AMD EPYC)."]}}